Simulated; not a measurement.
{"material": "amorphous In₃₀Si₂₈Ga₂₂Zn₂₀ oxide", "family": "amorphous oxide semiconductors", "design": {"base": "Zn", "second": "Ga", "second_percent": 22, "third": "Si", "third_percent": 28, "fourth": "In", "fourth_percent": 30}, "nominal_atomic_percent": {"Ga": 8.66, "In": 11.81, "O": 60.63, "Si": 11.02, "Zn": 7.87}, "method": "One cell of this glass, which learned potentials quenched from the melt and DFT then relaxed. One cell's values scatter about the glass's. Springs kept the hot anions from pairing. So fast a quench leaves more disorder than a real glass has, and the composition may really crystallise or unmix. VASP then calculated the cells in r²SCAN+rVV10 at one k-point, without spin. A cell counts as relaxed if no force is over 0.15 eV/Å. A learned potential proposes how the ions follow a strain or a field, and directions in which it slides are pinned. That can leave one cell's modulus a fifth too high. The moduli are Voigt's averages, an upper bound. Neighbours are counted within 1.32 times the cation's usual distance to its three nearest anions, and their means are over the cations. The mean bond length averages each kind of bond's median. The formation energy is from the elements' crystals and molecules, whose runs had their own cutoff and k-meshes, with no correction. The electrons' responses are plain r²SCAN's. The spectrum is of independent electrons on a finer mesh, with the empty bands raised by HSE06's shift. Tauc's line is fitted where α is 30,000 to 200,000 per cm, and no gap is given where it ends well below the cells' lowest transitions. The index is at 633 nm, from ε∞ in a finite field, with that spectrum's dispersion.", "check_against_measurements": {"summary": "Against measurements on dense films and bulk glasses of oxides and oxynitrides, this method's mean error, and its root-mean-square error in a change, were: density 1% low and 5% (45 cases); Young's modulus 18% low and 21% (29 cases); index 1% high and 3% (34 cases); dielectric constant κ 3% low and 37% (76 cases); Tauc gap 13% low and 23% (31 cases, and 1 with no value). Over amorphous materials of all sorts, they were 1% high and 2% for 50 bond lengths, and 1% high and 13% for 53 coordination numbers. No formation energy or thermal conductivity was compared.", "properties": {"density": {"bar": "met", "least_change_taken_as_resolved": "12%"}, "Young's modulus": {"bar": "missed, with an error in a change of 21% (23% among films), against a bar of 11% and 64% for predicting no change", "least_change_taken_as_resolved": "26%"}, "refractive index": {"bar": "missed, with an error in a change of 4.1% among films, against a bar of 3.5% and 19% for predicting no change", "least_change_taken_as_resolved": "7%"}, "dielectric constant κ": {"bar": "missed, with an error in a change of 37% (45% among films), against a bar of 15% and 90% for predicting no change", "least_change_taken_as_resolved": "57%"}, "mean bond length": {"bar": "missed, with an error in a change of 2.7% among films, against a bar of 2% and 22% for predicting no change", "least_change_taken_as_resolved": "4%"}, "mean coordination number": {"bar": "missed, with an error in a change of 13% (15% among films), against a bar of 10% and 69% for predicting no change", "least_change_taken_as_resolved": "17%"}}}, "atoms_in_the_cell": {"Ga": 9, "In": 11, "O": 60, "Si": 11, "Zn": 8}, "density_g_per_cm3": 4.899, "youngs_modulus_gpa": 98.904, "mean_coordination": 4.615, "mean_bond_length_angstrom": 1.931, "formation_energy_ev_per_atom": -2.192, "static_dielectric_constant": 9.209, "refractive_index": 1.823, "bulk_modulus_gpa": 89.051, "shear_modulus_gpa": 37.609, "electronic_dielectric_constant": 3.232, "hse06_gap_between_levels_at_gamma_ev": 3.481, "failures": [], "structure_from_the_learned_potential": {"cubic_cell_side_angstrom": 10.787, "positions_angstrom": {"Ga": [[4.351, 10.431, 1.933], [7.731, 10.001, 2.921], [9.001, 2.868, 8.206], [0.89, 2.145, 8.938], [9.25, 7.096, 3.68], [7.736, 3.537, 4.213], [4.354, 8.838, 10.256], [6.601, 3.848, 9.744], [5.756, 0.904, 9.887]], "In": [[1.628, 9.262, 0.879], [3.481, 0.35, 7.944], [5.944, 4.127, 6.744], [9.346, 0.277, 10.771], [3.409, 3.672, 9.738], [0.059, 2.265, 5.138], [0.434, 5.017, 7.71], [2.27, 7.897, 8.174], [1.981, 5.73, 4.712], [2.591, 9.502, 4.684], [5.489, 1.016, 4.617]], "O": [[1.917, 2.163, 10.478], [7.748, 4.878, 5.449], [4.346, 1.854, 9.159], [7.532, 0.032, 9.679], [2.754, 9.524, 6.761], [2.723, 9.596, 9.586], [1.486, 7.158, 1.179], [1.622, 6.41, 6.683], [10.555, 9.437, 10.752], [6.402, 2.392, 0.153], [4.24, 10.291, 3.792], [1.846, 1.132, 4.833], [5.663, 6.54, 1.216], [3.854, 2.82, 3.927], [5.549, 10.473, 8.248], [7.901, 9.182, 7.55], [10.056, 0.56, 4.083], [0.057, 6.565, 4.329], [7.21, 2.978, 8.218], [5.394, 7.973, 6.206], [5.146, 4.556, 8.898], [5.099, 10.416, 0.231], [9.641, 4.409, 9.091], [6.562, 2.627, 5.339], [3.989, 7.298, 9.168], [5.689, 6.785, 3.84], [7.742, 4.8, 0.009], [4.54, 5.456, 5.862], [1.778, 3.685, 8.432], [8.882, 6.877, 10.136], [2.602, 0.385, 1.477], [10.19, 3.128, 6.869], [3.27, 7.446, 4.623], [9.487, 3.174, 3.825], [1.937, 2.9, 2.201], [0.062, 1.284, 1.283], [5.559, 1.182, 2.411], [9.622, 6.157, 7.009], [6.623, 8.746, 2.228], [0.246, 8.583, 7.873], [8.0, 6.501, 2.532], [7.012, 6.016, 7.517], [4.014, 1.744, 6.194], [3.081, 5.202, 2.966], [4.476, 3.422, 1.468], [6.299, 8.375, 9.562], [6.942, 3.463, 2.571], [1.168, 9.526, 3.025], [0.921, 6.486, 9.424], [2.594, 5.099, 0.248], [0.319, 9.351, 5.367], [9.914, 1.654, 9.262], [1.847, 3.632, 5.367], [8.236, 7.425, 5.308], [1.471, 1.015, 7.664], [7.091, 10.447, 4.582], [3.7, 8.615, 1.291], [10.56, 5.173, 0.572], [8.256, 0.515, 1.755], [9.355, 8.98, 3.29]], "Si": [[10.623, 9.853, 3.889], [4.747, 6.917, 5.152], [2.875, 2.342, 5.179], [1.629, 1.654, 1.196], [6.495, 7.146, 2.497], [3.315, 3.647, 2.608], [6.912, 9.654, 8.682], [9.247, 5.303, 10.385], [8.156, 6.156, 6.362], [1.196, 5.942, 0.166], [5.911, 2.603, 1.727]], "Zn": [[10.173, 8.066, 9.445], [3.563, 6.604, 1.533], [10.732, 7.551, 6.157], [9.469, 1.763, 2.57], [5.464, 7.045, 8.01], [0.705, 10.226, 7.108], [7.009, 6.915, 10.654], [7.08, 8.989, 5.823]]}}, "structure_relaxed_by_dft": {"cubic_cell_side_angstrom": 10.767, "positions_angstrom": {"Ga": [[4.359, 10.408, 1.936], [7.705, 9.992, 2.912], [8.978, 2.845, 8.187], [0.894, 2.149, 8.913], [9.229, 7.077, 3.658], [7.726, 3.54, 4.208], [4.354, 8.821, 10.241], [6.588, 3.848, 9.727], [5.761, 0.912, 9.853]], "In": [[1.627, 9.251, 0.882], [3.476, 0.345, 7.933], [5.917, 4.105, 6.741], [9.334, 0.268, 10.744], [3.409, 3.671, 9.727], [0.061, 2.26, 5.118], [0.44, 5.008, 7.694], [2.258, 7.885, 8.168], [1.98, 5.721, 4.706], [2.583, 9.49, 4.679], [5.48, 1.014, 4.621]], "O": [[1.92, 2.163, 10.46], [7.716, 4.881, 5.44], [4.336, 1.858, 9.14], [7.53, 0.035, 9.647], [2.752, 9.501, 6.751], [2.716, 9.588, 9.57], [1.482, 7.153, 1.19], [1.624, 6.405, 6.667], [10.535, 9.404, 10.732], [6.407, 2.384, 0.153], [4.245, 10.269, 3.805], [1.854, 1.12, 4.813], [5.634, 6.53, 1.205], [3.855, 2.811, 3.921], [5.544, 10.449, 8.206], [7.91, 9.156, 7.531], [10.024, 0.571, 4.07], [0.059, 6.543, 4.312], [7.181, 2.96, 8.201], [5.396, 7.951, 6.195], [5.133, 4.567, 8.881], [5.102, 10.405, 0.223], [9.628, 4.384, 9.086], [6.549, 2.623, 5.333], [3.974, 7.277, 9.161], [5.679, 6.734, 3.838], [7.725, 4.79, 0.028], [4.516, 5.442, 5.864], [1.796, 3.687, 8.405], [8.867, 6.859, 10.116], [2.608, 0.392, 1.488], [10.173, 3.118, 6.849], [3.266, 7.436, 4.602], [9.481, 3.19, 3.806], [1.923, 2.901, 2.208], [0.06, 1.27, 1.278], [5.57, 1.169, 2.416], [9.607, 6.143, 7.003], [6.562, 8.74, 2.254], [0.241, 8.571, 7.85], [7.974, 6.494, 2.497], [6.998, 6.003, 7.518], [4.011, 1.751, 6.2], [3.089, 5.195, 2.967], [4.465, 3.394, 1.456], [6.293, 8.357, 9.537], [6.927, 3.464, 2.568], [1.165, 9.512, 3.016], [0.922, 6.472, 9.413], [2.588, 5.079, 0.266], [0.3, 9.341, 5.353], [9.901, 1.636, 9.245], [1.838, 3.622, 5.348], [8.229, 7.416, 5.294], [1.473, 1.023, 7.631], [7.103, 10.45, 4.592], [3.697, 8.606, 1.3], [10.54, 5.161, 0.593], [8.232, 0.52, 1.732], [9.33, 8.964, 3.267]], "Si": [[10.592, 9.842, 3.871], [4.735, 6.898, 5.143], [2.874, 2.335, 5.174], [1.628, 1.653, 1.199], [6.462, 7.129, 2.491], [3.312, 3.639, 2.602], [6.907, 9.633, 8.654], [9.231, 5.285, 10.379], [8.138, 6.149, 6.358], [1.193, 5.931, 0.18], [5.911, 2.589, 1.722]], "Zn": [[10.138, 8.052, 9.412], [3.552, 6.596, 1.546], [10.698, 7.545, 6.138], [9.438, 1.778, 2.549], [5.443, 7.014, 7.999], [0.705, 10.212, 7.088], [6.996, 6.897, 10.629], [7.069, 8.975, 5.804]]}}, "run_times": ["melt and quench on the learned potential PET-MAD-S 1.6 (with VASP's single points, to correct its pressure), 6 runs (97 to 104 atoms): 2,136 to 4,753 s each on 16 vCPUs (AMD EPYC, Intel Xeon).", "r²SCAN+rVV10 relaxation in VASP, 6 runs (97 to 104 atoms): 894 to 3,246 s each on 16 vCPUs (AMD EPYC, Intel Xeon).", "r²SCAN response to a field in VASP, 4 runs (97 to 99 atoms): 988 to 3,416 s each on 16 vCPUs (AMD EPYC, Intel Xeon).", "r²SCAN+rVV10 force constants in VASP, 4 runs (97 to 99 atoms): 1,271 to 2,488 s each on 16 vCPUs (AMD EPYC, Intel Xeon).", "r²SCAN+rVV10 elastic constants in VASP, 6 runs (97 to 104 atoms): 2,048 to 3,953 s each on 16 vCPUs (AMD EPYC, Intel Xeon).", "HSE06 levels in VASP, 4 runs (97 to 99 atoms): 315 to 805 s each on 16 vCPUs (AMD EPYC, Intel Xeon).", "r²SCAN optical spectrum in VASP, 4 runs (97 to 99 atoms): 1,368 to 2,299 s each on 16 vCPUs (AMD EPYC, Intel Xeon)."]}